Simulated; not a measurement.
{"subject": "Diffusion of Ru along the coincidence interface of W(001) with TiN(001)", "series": ["Solutes and the host's own atoms diffusing along the coincidence interface of W(001) with TiN(001), in which the moving element changes", "Diffusion of Ru along interfaces of W (bcc), in which the liner or cap changes"], "method": "Plane-wave PAW r²SCAN, at a cutoff of 510 eV, with no spin–orbit coupling, zero-point energy, tunnelling or entropy. The periodic cell has 143 sites and one defect, 9.0 Å from its images. Its size is fixed, as are the atoms at its second interface, 14.6 Å away through the W and 8.7 Å on the other side. The perfect crystal's cell has 128 sites, and meshes that are about as dense. A learned potential proposed the defect's forms and the hops between them, some of several atoms at once, from 4.5 Å into the W, where heights are negative, to 1.0 Å beyond the interface. The guest wasn't tried on the sites of the TiN or inside that, where it may lie lower. An optimiser of ours then relaxed on r²SCAN's forces the forms that might be lowest, and the forms and saddles of the lowest routes, aiming at 0.03 eV/Å, on 5 k-points and with a Gaussian smearing of 0.25 eV. Those runs had no spin. It passed by those of the host's hops that the potential, corrected by the case's DFT results, put about 0.3 eV or more under their route's top. For some lesser hop it found only a path that stays under the route's top, and no saddle. Hops in which atoms pass from site to site in a ring round the cell were left out. Each relaxed hop was traced from end to end, in steps that move no atom by more than about 1 Å, so a short one may have no points but its ends and its top. No frequencies were calculated. Each energy is a single point on 30 k-points, with a search for lower electronic states, extrapolated from a smearing of 0.15 eV. There the program solves a few k-points and interpolates to the rest, and the search's trials take a coarser mesh. The other methods are such single points on r²SCAN's deciding structures, on 30 k-points, scaled to their own volume of W: PBEsol (480 eV, lengths × 0.9952) and RPBE (480 eV, lengths × 1.0091). Lengths, charges and moments are r²SCAN's. A route is a chain of hops that carries Ru on without end, at least partly along the named direction, and its migration barrier is its highest point over that defect's lowest form. A guest and its vacancy or extra atom travel together, within about half the cell's width, so routes on which they part are left out. Each activation energy counts from the lowest state in its own cell, so where the interface binds the mover it can have a higher one than the crystal and still carry more. An activation energy adds the cost of forming that defect from the lowest state of Ru in the same cell, with the host's atoms taken from or given to the perfect crystal.", "known_errors": "In random cases without a gap, a second search, twice as hard and on another potential, changed the easiest direction's value by 0.03 eV on average (2% of the mean value), and by over 0.1 eV in 4 of 32, and the other direction's by 0.02 eV on average (1% of the mean value), and by over 0.1 eV in 3 of 32. In tests, mostly of metals' grain boundaries, a new search in a cell of about twice the area changed the easiest direction's value by 0.15 eV on average (8% of the mean value), and by over 0.1 eV in 7 of 12, and the other direction's by 0.13 eV on average (6% of the mean value), and by over 0.1 eV in 3 of 11. One ordered boundary or interface at 0 K isn't a real one, which is more disordered and has many routes.", "lab_check": "This sort missed its lab check, of activation energies along wires' interfaces. Differences between liners or caps were off by 0.39 eV, or 128% of their measured size. Real liners and caps are often amorphous, and ours are crystals.", "clean_interface": {"method": "r²SCAN", "surface_cells_of_wire_and_partner": [8, 9], "angle_between_their_shortest_lattice_vectors_deg": 45.0, "wire_strain_percent": 0, "partner_principal_strains_percent": [-0.2, -0.2], "wire_thickness_A": 14.6, "partner_thickness_A": 8.7, "wire_atoms_in_a_full_layer": 8, "wire_atoms_added_at_the_interface": -1, "wires_outer_layers": [{"atoms": 7, "spacing_from_the_partners_first_layer_A": 2.14}], "pairs_across_the_interface": {"W-N": {"shortest_A": 2.17, "within_2.8_A": {"pairs_per_nm2": 8.7, "mean_A": 2.23}}, "W-Ti": {"shortest_A": 2.57, "within_3.86_A": {"pairs_per_nm2": 39.8, "mean_A": 3.21}}}, "work_of_separation_J_m2": 2.54, "parted_face": "The faces keep the interface's own arrangement or number of atoms, so they aren't both perfect.", "work_of_adhesion_against_a_perfect_face_J_m2": 2.47, "work_of_parting_one_layer_within_the_wire_J_m2": 5.62, "found_by": "learned potentials' searches over translations and the number of the wire's atoms, with the lowest forms relaxed in r²SCAN. The orientation and termination were chosen, and the interface was kept sharp."}, "doubts": ["Some of these results are doubtful; see the notes after them."], "in_the_perfect_crystal": [{"defect": "Ru on a site", "searched": {"PET-MAD": {"starts": 5, "forms": 1}, "r²SCAN": {"forms": 1}}, "forms": [{"form": "A", "Ru": {"neighbours_A": {"W": [2.75, 2.75, 2.75, 2.75, 2.76, 2.76, 2.76, 2.76, 3.14, 3.14, 3.14, 3.14, 3.15, 3.15]}, "next_atom_beyond_those_A": 4.48, "Voronoi_volume_A3": 16.0, "from_the_nearest_W_site_A": 0.0, "Bader_charge_e": -0.75}, "over_the_lowest_form_eV": {"r²SCAN": 0.0}}], "lowest_form_over_the_lowest_state_of_Ru_here_eV": {"r²SCAN": 0.0, "PBEsol": 0.0, "RPBE": 0.0}}, {"defect": "Ru in place of W, with one W vacancy", "searched": {"PET-MAD": {"starts": 25, "forms": 5, "paths": 12}, "r²SCAN": {"forms": 2, "paths": 2, "further_tops_looked_at": 1}}, "forms": [{"form": "A", "Ru": {"neighbours_A": {"W": [2.71, 2.73, 2.73, 2.73, 2.74, 2.74, 2.74, 3.14, 3.14, 3.14, 3.15, 3.15, 3.15]}, "next_atom_beyond_those_A": 4.46, "Voronoi_volume_A3": 17.2, "from_the_nearest_W_site_A": 0.01, "Bader_charge_e": -0.71}, "emptiest_W_site_before_it_was_emptied": {"neighbours_A": {"W": [2.74, 2.74, 2.74, 2.74, 2.74, 2.74, 2.74, 2.74, 3.17, 3.17, 3.17, 3.17, 3.17, 3.17]}, "next_atom_beyond_those_A": 4.48, "Voronoi_volume_A3": 15.9}, "nearest_atom_to_that_site_now_A": 2.7, "Ru_to_that_A": 2.76, "over_the_lowest_form_eV": {"r²SCAN": 0.0}}, {"form": "B", "Ru": {"neighbours_A": {"W": [2.71, 2.71, 2.71, 2.71, 2.78, 2.78, 2.78, 2.78, 3.14, 3.14, 3.14, 3.14, 3.2]}, "next_atom_beyond_those_A": 4.43, "Voronoi_volume_A3": 16.1, "from_the_nearest_W_site_A": 0.04, "Bader_charge_e": -0.86}, "emptiest_W_site_before_it_was_emptied": {"neighbours_A": {"W": [2.74, 2.74, 2.74, 2.74, 2.74, 2.74, 2.74, 2.74, 3.17, 3.17, 3.17, 3.17, 3.17, 3.17]}, "next_atom_beyond_those_A": 4.48, "Voronoi_volume_A3": 15.9}, "nearest_atom_to_that_site_now_A": 2.71, "Ru_to_that_A": 3.13, "over_the_lowest_form_eV": {"r²SCAN": 0.29}}], "lowest_form_over_the_lowest_state_of_Ru_here_eV": {"r²SCAN": 3.04, "PBEsol": 2.91, "RPBE": 2.71}, "main_hops": [{"hop": 1, "between_forms": ["A", "A"], "atoms_that_move_A": [["Ru", 2.77]], "Ru_at_the_top": {"neighbours_A": {"W": [2.66, 2.66, 2.66, 2.66, 2.66, 2.66]}, "next_atom_beyond_those_A": 3.37, "Voronoi_volume_A3": 19.2, "Bader_charge_e": -0.54}, "top_over_its_two_ends_eV": {"r²SCAN": [1.43, 1.43]}, "top_over_the_lowest_form_eV": {"r²SCAN": 1.43}}, {"hop": 2, "between_forms": ["A", "B"], "atoms_that_move_A": [["W", 2.67]], "W_at_the_top": {"neighbours_A": {"W": [2.64, 2.64, 2.7, 2.7, 2.73], "Ru": [2.65]}, "next_atom_beyond_those_A": 3.24, "Voronoi_volume_A3": 19.5, "Bader_charge_e": 0.21}, "top_over_its_two_ends_eV": {"r²SCAN": [1.81, 1.52]}, "top_over_the_lowest_form_eV": {"r²SCAN": 1.81}}], "lowest_route_in_any_direction": {"hops_in_a_repeat": 5, "repeat_A": 2.74, "highest_hop": 2, "migration_barrier_eV": {"r²SCAN": 1.81, "PBEsol": 1.63, "RPBE": 1.59}}}, {"defect": "Ru as an interstitial, or on a site beside an interstitial W atom", "not_calculated": "The learned potential put this defect's forms, and any routes that it found, over 1 eV above another's."}], "at_the_interface": [{"defect": "Ru on a site", "searched": {"PET-MAD": {"starts": 39, "forms": 23}, "r²SCAN": {"forms": 4}}, "forms": [{"form": "A", "Ru": {"height_A": -1.24, "neighbours_A": {"N": [2.49], "Ti": [2.5], "W": [2.54, 2.54, 2.71, 2.71, 2.96, 3.0, 3.0]}, "next_atom_beyond_those_A": 3.26, "Voronoi_volume_A3": 15.9, "from_the_nearest_W_site_A": 0.27, "Bader_charge_e": -0.74}, "over_the_lowest_form_eV": {"r²SCAN": 0.0}}], "lowest_form_over_the_lowest_state_of_Ru_here_eV": {"r²SCAN": 0.02, "PBEsol": 0.2, "RPBE": 0.0}}, {"defect": "Ru in place of W, with one W vacancy", "searched": {"PET-MAD": {"starts": 292, "forms": 283, "paths": 274}, "r²SCAN": {"forms": 37, "paths": 10, "further_tops_looked_at": 7}}, "forms": [{"form": "A", "Ru": {"height_A": -1.15, "neighbours_A": {"N": [2.41, 3.06], "W": [2.54, 2.64, 2.7, 2.75, 2.98], "Ti": [2.55, 2.78]}, "next_atom_beyond_those_A": 3.14, "Voronoi_volume_A3": 15.9, "from_the_nearest_W_site_A": 0.14, "Bader_charge_e": -0.75}, "emptiest_W_site_before_it_was_emptied": {"height_A": -1.08, "neighbours_A": {"N": [2.17], "W": [2.55, 2.55], "Ti": [2.57]}, "next_atom_beyond_those_A": 2.88, "Voronoi_volume_A3": 16.2}, "nearest_atom_to_that_site_now_A": 2.32, "Ru_to_that_A": 3.09, "over_the_lowest_form_eV": {"r²SCAN": 0.0}}, {"form": "B", "Ru": {"height_A": -1.21, "neighbours_A": {"N": [2.38], "W": [2.5, 2.53, 2.71, 2.74, 2.96, 3.05], "Ti": [2.54]}, "next_atom_beyond_those_A": 3.16, "Voronoi_volume_A3": 16.2, "from_the_nearest_W_site_A": 0.21, "Bader_charge_e": -0.79}, "emptiest_W_site_before_it_was_emptied": {"height_A": -1.05, "neighbours_A": {"N": [2.38, 2.9], "W": [2.61, 2.72, 2.77, 2.79, 3.05, 3.11], "Ti": [2.62, 2.67]}, "next_atom_beyond_those_A": 3.16, "Voronoi_volume_A3": 15.7}, "nearest_atom_to_that_site_now_A": 2.47, "Ru_to_that_A": 2.98, "over_the_lowest_form_eV": {"r²SCAN": 0.03}}, {"form": "C", "Ru": {"height_A": -1.19, "neighbours_A": {"N": [2.29], "W": [2.51, 2.54, 2.72, 2.72, 2.97], "Ti": [2.6]}, "next_atom_beyond_those_A": 3.11, "Voronoi_volume_A3": 16.2, "from_the_nearest_W_site_A": 0.2, "Bader_charge_e": -0.77}, "emptiest_W_site_before_it_was_emptied": {"height_A": -1.05, "neighbours_A": {"N": [2.38, 2.9], "W": [2.61, 2.72, 2.77, 2.79, 3.05, 3.11], "Ti": [2.62, 2.67]}, "next_atom_beyond_those_A": 3.16, "Voronoi_volume_A3": 15.7}, "nearest_atom_to_that_site_now_A": 2.5, "Ru_to_that_A": 3.05, "over_the_lowest_form_eV": {"r²SCAN": 0.28}}, {"form": "D", "Ru": {"height_A": -2.53, "neighbours_A": {"W": [2.54, 2.61, 2.71, 2.75, 2.78, 2.82, 3.02, 3.04, 3.13, 3.17, 3.18, 3.27]}, "next_atom_beyond_those_A": 3.67, "Voronoi_volume_A3": 17.7, "from_the_nearest_W_site_A": 0.15, "Bader_charge_e": -0.69}, "emptiest_W_site_before_it_was_emptied": {"height_A": -1.07, "neighbours_A": {"N": [2.18], "W": [2.58, 2.61, 2.76, 2.85], "Ti": [2.62, 2.94]}, "next_atom_beyond_those_A": 3.12, "Voronoi_volume_A3": 16.4}, "nearest_atom_to_that_site_now_A": 2.33, "Ru_to_that_A": 2.93, "over_the_lowest_form_eV": {"r²SCAN": 1.01}}], "lowest_form_over_the_lowest_state_of_Ru_here_eV": {"r²SCAN": 0.91, "PBEsol": 1.2, "RPBE": 0.74}, "main_hops": [{"hop": 1, "between_forms": ["D", "one that isn't listed"], "atoms_that_move_A": [["W", 3.12]], "W_at_the_top": {"height_A": -0.93, "neighbours_A": {"N": [2.11], "Ru": [2.31], "Ti": [2.53], "W": [2.68]}, "next_atom_beyond_those_A": 2.85, "Voronoi_volume_A3": 17.7, "Bader_charge_e": 0.32}, "top_over_the_lowest_form_eV": {"r²SCAN": 2.93}}, {"hop": 2, "between_forms": ["D", "C"], "atoms_that_move_A": [["Ru", 2.74], ["W", 2.35]], "Ru_at_the_top": {"height_A": -1.81, "neighbours_A": {"W": [2.33, 2.47, 2.6, 2.67, 2.69], "Ti": [2.69]}, "next_atom_beyond_those_A": 3.01, "Voronoi_volume_A3": 17.4, "Bader_charge_e": -0.92}, "top_over_its_two_ends_eV": {"r²SCAN": [1.96, 2.68]}, "top_over_the_lowest_form_eV": {"r²SCAN": 2.96}}], "lowest_route_along_[010]": {"hops_in_a_repeat": 18, "repeat_A": {"[010]": 6.34, "[-100]": 6.34}, "highest_hop": 2, "migration_barrier_eV": {"r²SCAN": 2.96, "PBEsol": 2.74, "RPBE": 2.69}}, "lowest_route_along_[-100]": {"hops_in_a_repeat": 18, "repeat_A": {"[010]": 6.34, "[-100]": 6.34}, "highest_hop": 2, "migration_barrier_eV": {"r²SCAN": 2.96, "PBEsol": 2.74, "RPBE": 2.69}}}, {"defect": "Ru as an interstitial, or on a site beside an interstitial W atom", "searched": {"PET-MAD": {"starts": 333, "forms": 104, "paths": 829}, "r²SCAN": {"forms": 15, "paths": 11, "further_tops_looked_at": 5}}, "forms": [{"form": "A", "Ru": {"height_A": -1.4, "neighbours_A": {"Ti": [2.34], "W": [2.58, 2.58, 2.59, 2.59]}, "next_atom_beyond_those_A": 2.87, "Voronoi_volume_A3": 15.3, "from_the_nearest_W_site_A": 2.51, "Bader_charge_e": -0.85}, "over_the_lowest_form_eV": {"r²SCAN": 0.0}}, {"form": "B", "Ru": {"height_A": -1.2, "neighbours_A": {"N": [2.47], "Ti": [2.51, 2.99], "W": [2.61, 2.62, 2.68, 2.76, 2.84, 3.02]}, "next_atom_beyond_those_A": 3.11, "Voronoi_volume_A3": 15.7, "from_the_nearest_W_site_A": 0.24, "Bader_charge_e": -0.71}, "W_atom_farthest_off_a_site": {"height_A": -1.23, "neighbours_A": {"Ti": [2.52], "W": [2.53, 2.65, 2.69, 2.78, 2.83, 3.02], "N": [2.66, 2.84], "Ru": [2.84]}, "next_atom_beyond_those_A": 3.23, "Voronoi_volume_A3": 15.8, "from_the_nearest_W_site_A": 2.29}, "Ru_to_that_A": 2.84, "host_atoms_well_off_their_sites": 1, "over_the_lowest_form_eV": {"r²SCAN": 0.99}}, {"form": "C", "Ru": {"height_A": -0.66, "neighbours_A": {"N": [1.97]}, "next_atom_beyond_those_A": 2.43, "Voronoi_volume_A3": 14.3, "from_the_nearest_W_site_A": 1.04, "Bader_charge_e": -0.63}, "W_atom_farthest_off_a_site": {"height_A": -0.66, "neighbours_A": {"N": [1.96]}, "next_atom_beyond_those_A": 2.45, "Voronoi_volume_A3": 14.1, "from_the_nearest_W_site_A": 1.53}, "Ru_to_that_A": 2.45, "host_atoms_well_off_their_sites": 1, "over_the_lowest_form_eV": {"r²SCAN": 1.28}}], "lowest_form_over_the_lowest_state_of_Ru_here_eV": {"r²SCAN": 0.0, "PBEsol": 0.0, "RPBE": 0.03}, "main_hops": [{"hop": 1, "between_forms": ["C", "B"], "atoms_that_move_A": [["Ru", 2.75], ["W", 2.68], ["W", 1.69]], "Ru_at_the_top": {"height_A": -0.79, "neighbours_A": {"N": [2.11], "W": [2.39, 2.56, 2.57], "Ti": [2.39, 2.78]}, "next_atom_beyond_those_A": 2.83, "Voronoi_volume_A3": 14.7, "Bader_charge_e": -0.57}, "top_over_its_two_ends_eV": {"r²SCAN": [2.37, 2.66]}, "top_over_the_lowest_form_eV": {"r²SCAN": 3.65}}], "lowest_route_along_[010]": {"hops_in_a_repeat": 6, "repeat_A": {"[010]": 6.34, "[-100]": 6.34}, "highest_hop": 1, "migration_barrier_eV": {"r²SCAN": 3.65, "PBEsol": 3.44, "RPBE": 3.37}}, "lowest_route_along_[-100]": {"hops_in_a_repeat": 6, "repeat_A": {"[010]": 6.34, "[-100]": 6.34}, "highest_hop": 1, "migration_barrier_eV": {"r²SCAN": 3.65, "PBEsol": 3.44, "RPBE": 3.37}}}], "result": {"in the perfect crystal": {"carried_in_r²SCAN_by": "Ru in place of W, with one W vacancy", "activation_energy_eV": {"r²SCAN": 4.84, "PBEsol": 4.55, "RPBE": 4.29}}, "along [010]": {"carried_in_r²SCAN_by": "Ru as an interstitial, or on a site beside an interstitial W atom", "activation_energy_eV": {"r²SCAN": 3.65, "PBEsol": 3.44, "RPBE": 3.4}}, "along [-100]": {"carried_in_r²SCAN_by": "Ru as an interstitial, or on a site beside an interstitial W atom", "activation_energy_eV": {"r²SCAN": 3.65, "PBEsol": 3.44, "RPBE": 3.4}}, "segregation_energy_eV_negative_if_bound": {"r²SCAN": -1.86, "PBEsol": -1.75, "RPBE": -1.66}, "easiest_top_over_the_lowest_state_in_the_perfect_crystal_eV": {"r²SCAN": 1.79, "PBEsol": 1.69, "RPBE": 1.73}, "easiest_direction_less_the_perfect_crystal_eV": {"r²SCAN": -1.2, "PBEsol": -1.11, "RPBE": -0.9}, "agreement": "The methods agree on the sign. In r²SCAN, PBEsol and RPBE the activation energy is lower along the interface. They span 0.30 eV, or 25% of the largest.", "with_the_segregation_energy_counted": {"about": "That difference plus the segregation energy is the change in the activation energy of the flux of Ru, while it's dilute and in equilibrium with the perfect crystal. A strongly bound one soon fills its sites, and then gains less.", "easiest_direction_less_the_perfect_crystal_eV": {"r²SCAN": -3.05, "PBEsol": -2.86, "RPBE": -2.56}, "agreement": "The methods agree on the sign. In r²SCAN, PBEsol and RPBE that flux has a lower activation energy along the interface. They span 0.49 eV, or 16% of the largest."}, "log10_rates": {"about": "The common logarithm of (kT/h) exp(−E/kT), per second, with that activation energy as E. The prefactor is assumed, and entropies and correlation are left out, so it may be off by a few powers of ten.", "at_100_C": {"easiest direction": {"r²SCAN": -36.4, "PBEsol": -33.6, "RPBE": -33.0, "spread": 3.4}, "perfect crystal": {"r²SCAN": -52.5, "PBEsol": -48.6, "RPBE": -45.1, "spread": 7.4}}, "at_400_C": {"easiest direction": {"r²SCAN": -14.2, "PBEsol": -12.6, "RPBE": -12.3, "spread": 1.9}, "perfect crystal": {"r²SCAN": -23.1, "PBEsol": -20.9, "RPBE": -19.0, "spread": 4.1}}}}, "structures": {"of": "Ru as an interstitial, or on a site beside an interstitial W atom, at the interface, relaxed in r²SCAN", "cell_A": [[6.3378, 6.3378, 0.0], [-6.3378, 6.3378, 0.0], [-0.3245, -0.1591, 23.2528]], "interface_at_z_A": 11.63, "symbols": "Ti N Ti N Ti N Ti N Ti N Ti N Ti N Ti N Ti N W W W W W W W W Ti N Ti N Ti N Ti N Ti N Ti N Ti N Ti N Ti N Ti N Ti N Ti N Ti N Ti N Ti N Ti N Ti N Ti N Ti N Ti N Ti N Ti N Ti N Ti N Ti N Ti N Ti N W W W W W W W W W W W W W W W W W W W W W W W W W W W W W W W W W W W W W W W W W W W W W W W W W W W W W W W W W W W W W W W Ru", "lowest_form_A": [[6.41, -4.27, 19.05], [-0.03, -0.02, 19.1], [2.07, -0.14, 19.0], [2.14, -2.21, 19.09], [4.22, -2.2, 18.96], [4.22, -4.28, 18.87], [10.56, -0.16, 19.13], [4.22, 4.1, 19.36], [6.41, 4.2, 19.0], [6.3, 1.95, 19.12], [8.38, 2.06, 19.04], [8.47, -0.02, 19.1], [8.36, -2.13, 18.97], [2.14, 1.96, 19.13], [4.22, 2.05, 19.14], [4.22, -0.14, 18.91], [6.37, -0.15, 19.0], [6.3, -2.21, 19.07], [5.82, -5.66, 21.23], [5.84, -2.35, 21.23], [2.57, -2.35, 21.23], [2.66, 0.99, 21.28], [9.19, -2.43, 21.35], [8.93, 0.67, 21.23], [5.76, 1.0, 21.26], [5.55, 3.93, 21.37], [6.37, 2.08, 12.78], [6.31, -0.03, 12.61], [8.4, -0.14, 12.72], [8.49, -2.21, 12.64], [4.26, 4.13, 12.81], [4.24, 2.06, 12.87], [4.24, -0.12, 12.69], [4.14, -2.2, 12.57], [6.33, -2.21, 12.56], [6.31, -4.38, 12.61], [2.06, 2.07, 12.72], [2.15, -0.03, 12.69], [2.04, -2.21, 12.78], [8.49, 1.96, 12.69], [4.24, -4.29, 12.68], [10.58, -0.13, 12.86], [0.03, -0.15, 12.78], [6.32, 4.13, 12.7], [6.32, -0.09, 14.77], [6.33, -2.2, 14.75], [8.44, -2.2, 14.84], [2.1, 2.03, 14.84], [4.2, 1.99, 14.82], [4.23, -0.1, 14.79], [4.22, -2.2, 14.74], [4.23, -4.3, 14.79], [6.33, -4.32, 14.76], [-0.0, -0.08, 14.86], [2.14, -0.06, 14.8], [2.11, -2.2, 14.82], [8.48, 1.99, 14.79], [8.44, -0.1, 14.83], [10.54, -0.06, 14.81], [4.22, 4.13, 14.88], [6.33, 4.13, 14.88], [6.34, 2.02, 14.86], [6.32, -2.22, 16.91], [6.35, -4.31, 16.92], [2.14, 2.02, 16.99], [2.11, -0.09, 16.92], [4.23, -0.04, 16.95], [4.22, -2.2, 16.88], [4.23, -4.35, 16.96], [10.56, -0.11, 16.98], [-0.03, -0.06, 16.97], [6.33, 4.13, 16.96], [2.12, -2.22, 16.91], [8.44, 2.02, 16.93], [8.47, -0.07, 16.97], [8.44, -2.2, 16.93], [4.22, 4.12, 17.02], [4.22, 2.04, 16.99], [6.3, 2.01, 16.98], [6.34, -0.09, 16.91], [7.36, -3.94, 22.76], [7.36, -0.79, 22.74], [4.21, -0.77, 22.72], [4.2, 2.37, 22.9], [10.54, -0.75, 22.83], [4.21, -3.95, 22.71], [7.39, 2.4, 22.76], [1.05, -0.79, 22.74], [9.27, -2.2, 1.14], [9.28, 0.98, 1.12], [6.12, 0.95, 1.12], [6.13, 4.14, 1.14], [6.12, -5.36, 1.12], [6.1, -2.2, 1.1], [2.95, -2.2, 1.11], [2.94, 0.95, 1.12], [10.86, -0.61, 2.7], [4.53, -3.78, 2.67], [7.7, 2.55, 2.69], [1.36, -0.62, 2.69], [7.69, -3.79, 2.68], [7.7, -0.62, 2.68], [4.53, -0.62, 2.67], [4.53, 2.55, 2.72], [9.28, 0.97, 4.26], [2.94, -2.2, 4.26], [6.11, 4.14, 4.28], [6.11, -5.37, 4.26], [6.11, -2.2, 4.25], [6.11, 0.97, 4.27], [2.94, 0.96, 4.27], [9.28, -2.2, 4.27], [4.53, -3.79, 5.83], [4.53, -0.62, 5.83], [1.35, -0.62, 5.86], [7.7, -3.79, 5.84], [7.7, -0.62, 5.84], [7.69, 2.55, 5.85], [4.53, 2.56, 5.87], [10.86, -0.62, 5.87], [6.12, -2.2, 7.36], [6.11, 0.98, 7.42], [2.94, 0.96, 7.41], [9.29, -2.2, 7.42], [9.28, 0.97, 7.41], [2.93, -2.2, 7.41], [6.1, 4.13, 7.43], [6.11, -5.38, 7.42], [7.72, -0.59, 9.01], [7.67, 2.58, 9.05], [4.51, 2.54, 9.08], [10.85, -0.61, 9.08], [4.52, -3.8, 8.95], [4.52, -0.61, 8.95], [1.34, -0.64, 9.05], [7.72, -3.81, 9.01], [9.22, 1.11, 10.54], [3.23, -2.2, 10.51], [6.11, 4.13, 10.54], [6.06, -5.16, 10.55], [6.06, 0.76, 10.55], [2.88, 0.82, 10.54], [9.15, -2.2, 10.54], [6.11, -2.2, 10.23]], "top_of_the_easiest_route_A": [[6.41, -4.27, 19.05], [-0.03, -0.02, 19.1], [2.07, -0.14, 19.0], [2.14, -2.21, 19.09], [4.22, -2.2, 18.96], [4.22, -4.28, 18.87], [10.56, -0.16, 19.13], [4.22, 4.1, 19.36], [6.41, 4.2, 19.0], [6.3, 1.95, 19.12], [8.38, 2.06, 19.04], [8.47, -0.02, 19.1], [8.36, -2.13, 18.97], [2.14, 1.96, 19.13], [4.22, 2.05, 19.14], [4.22, -0.14, 18.91], [6.37, -0.15, 19.0], [6.3, -2.21, 19.07], [5.82, -5.66, 21.23], [5.84, -2.35, 21.23], [2.57, -2.35, 21.23], [2.66, 0.99, 21.28], [9.19, -2.43, 21.35], [8.93, 0.67, 21.23], [5.76, 1.0, 21.26], [5.55, 3.93, 21.37], [6.06, 1.96, 12.79], [6.18, -0.22, 12.81], [8.33, -0.18, 12.75], [8.41, -2.29, 12.67], [4.15, 3.99, 12.77], [4.05, 1.85, 12.64], [4.07, -0.24, 12.79], [4.03, -2.3, 12.64], [6.29, -2.38, 12.72], [6.27, -4.44, 12.59], [2.0, 1.96, 12.74], [1.97, -0.19, 12.87], [1.91, -2.33, 12.77], [8.26, 1.92, 12.74], [4.21, -4.31, 12.73], [10.41, -0.09, 12.69], [-0.15, -0.2, 12.8], [6.2, 4.07, 12.69], [6.26, -0.17, 14.81], [6.26, -2.26, 14.82], [8.39, -2.25, 14.82], [2.02, 1.97, 14.84], [4.11, 1.95, 14.81], [4.13, -0.16, 14.84], [4.12, -2.27, 14.79], [4.14, -4.38, 14.81], [6.26, -4.38, 14.77], [-0.1, -0.14, 14.86], [2.02, -0.15, 14.84], [2.01, -2.27, 14.85], [8.36, 1.94, 14.79], [8.36, -0.15, 14.84], [10.44, -0.12, 14.79], [4.14, 4.08, 14.85], [6.24, 4.08, 14.86], [6.24, 1.96, 14.86], [6.29, -2.25, 16.92], [6.31, -4.34, 16.93], [2.1, 1.99, 16.99], [2.06, -0.12, 16.95], [4.19, -0.07, 16.96], [4.18, -2.23, 16.9], [4.19, -4.37, 16.96], [10.52, -0.13, 16.96], [-0.08, -0.09, 16.98], [6.28, 4.1, 16.95], [2.08, -2.25, 16.94], [8.39, 1.99, 16.93], [8.44, -0.09, 16.97], [8.41, -2.23, 16.93], [4.18, 4.09, 17.0], [4.18, 2.01, 16.97], [6.25, 1.99, 16.98], [6.3, -0.12, 16.93], [7.4, -3.91, 22.75], [7.4, -0.76, 22.74], [4.25, -0.74, 22.71], [4.25, 2.39, 22.89], [10.58, -0.72, 22.82], [4.25, -3.92, 22.71], [7.43, 2.43, 22.75], [1.1, -0.75, 22.74], [9.35, -2.14, 1.14], [9.36, 1.04, 1.11], [6.21, 1.01, 1.12], [6.21, 4.2, 1.13], [6.2, -5.31, 1.11], [6.18, -2.14, 1.1], [3.04, -2.14, 1.09], [3.02, 1.01, 1.12], [10.99, -0.53, 2.69], [4.65, -3.7, 2.66], [7.83, 2.64, 2.66], [1.48, -0.54, 2.67], [7.81, -3.7, 2.67], [7.82, -0.53, 2.67], [4.65, -0.54, 2.65], [4.65, 2.63, 2.7], [9.45, 1.07, 4.25], [3.1, -2.09, 4.24], [6.27, 4.25, 4.25], [6.27, -5.26, 4.25], [6.27, -2.09, 4.25], [6.28, 1.08, 4.25], [3.1, 1.08, 4.25], [9.44, -2.09, 4.26], [4.74, -3.65, 5.82], [4.72, -0.47, 5.78], [1.55, -0.48, 5.83], [7.89, -3.64, 5.83], [7.9, -0.48, 5.81], [7.9, 2.69, 5.81], [4.73, 2.69, 5.84], [11.07, -0.49, 5.84], [6.34, -2.03, 7.41], [6.35, 1.16, 7.4], [3.15, 1.16, 7.39], [9.51, -2.07, 7.41], [9.56, 1.13, 7.4], [3.19, -2.03, 7.35], [6.36, 4.29, 7.39], [6.35, -5.22, 7.4], [7.96, -0.39, 8.91], [8.06, 2.8, 8.88], [4.82, 2.74, 9.07], [11.17, -0.53, 8.96], [4.83, -3.62, 9.05], [4.71, -0.39, 8.83], [1.64, -0.43, 9.04], [7.92, -3.6, 9.0], [9.83, 0.83, 10.55], [3.4, -2.0, 10.54], [6.44, 4.32, 10.54], [6.46, -5.07, 10.54], [6.2, -0.66, 10.78], [3.38, 1.19, 10.55], [9.14, -1.99, 10.57], [7.39, 1.6, 10.84]]}, "notes_on_the_results": {"doubts": ["For Ru as an interstitial, or on a site beside an interstitial W atom, at the interface: at its highest point in either direction the two sides have sheared by 0.4 Å, which one defect couldn't do to a wide interface, so that barrier may depend on the cell's width.", "For Ru as an interstitial, or on a site beside an interstitial W atom, at the interface: its highest hop along [010] moves 3 atoms at once, by 7.1 Å in all, in a cell only 9.0 Å wide, so its barrier may depend on that width.", "For Ru as an interstitial, or on a site beside an interstitial W atom, at the interface: its highest hop along [-100] moves 3 atoms at once, by 7.1 Å in all, in a cell only 9.0 Å wide, so its barrier may depend on that width."]}, "run_times": ["search for forms and paths on the learned potential PET-MAD, 28 runs (127 to 144 atoms): 2 to 2,464 s each on 8 vCPUs (AMD EPYC 9755).", "search for forms and paths on the learned potential PET-MAD, 2 runs (142 to 144 atoms): 4,756 to 10,220 s each on 16 vCPUs (AMD EPYC 9755).", "force constants on the learned potential PET-MAD, from which DFT's optimiser starts, 20 runs (142 to 144 atoms): 61 to 539 s each on 8 vCPUs (AMD EPYC 9755).", "r²SCAN relaxations of forms, paths and saddles in the DFT code, 27 runs (142 to 144 atoms): 15 to 532 s each on one H100.", "r²SCAN single point, with a search for lower electronic states, in the DFT code, 16 runs (127 to 144 atoms): 37 to 73 s each on one H100.", "PBEsol stresses of the perfect crystal, for its lattice, in the DFT code (1 atoms): 4 s on 16 vCPUs (AMD EPYC).", "PBEsol single point, with a search for lower electronic states, in the DFT code, 10 runs (127 to 144 atoms): 18 to 40 s each on one H100.", "RPBE stresses of the perfect crystal, for its lattice, in the DFT code (1 atoms): 5 s on 16 vCPUs (AMD EPYC).", "RPBE single point, with a search for lower electronic states, in the DFT code, 10 runs (127 to 144 atoms): 19 to 39 s each on one H100.", "r²SCAN single point, with a search for lower electronic states, in the DFT code, 2 runs (128 to 143 atoms): 710 to 775 s each on 16 vCPUs (Intel Xeon).", "PBEsol single point, with a search for lower electronic states, in the DFT code, 2 runs (128 to 143 atoms): 151 to 383 s each on 16 vCPUs (Intel Xeon).", "RPBE single point, with a search for lower electronic states, in the DFT code, 2 runs (128 to 143 atoms): 161 to 358 s each on 16 vCPUs (AMD EPYC 9R45, Intel Xeon).", "r²SCAN relaxations of forms, paths and saddles in the DFT code, 5 runs (127 to 128 atoms): 402 to 1,448 s each on 8 vCPUs (AMD EPYC 9755)."]}